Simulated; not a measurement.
{"formula": "Y3AlGe2", "space_group": "Pnma", "property": "orbital make-up of the electronic states", "method": {"name": "r²SCAN, with Löwdin's projections of the states", "program": "our DFT code", "known_error": "In our tests on 61 crystals, our DFT code and VASP agreed within 0.05 eV on a centre and 1 point on a share nine times in ten, but another choice of orbitals often changes a share by 10 to 60% of itself, and typically moves a centre by 0.1 eV, or by 0.3 for an early metal's d and 0.7 for a metal's p."}, "notes": ["Our DFT code projects the states on free atoms' orbitals, made orthogonal by Löwdin's method, and our own script averages over energy, so counts and shares are approximate.", "A shell's centre is the mean energy of the middle 80% of its filled states, over all its element's atoms, and its marks are the means around their 10% and 90% points. Its count includes its share of the bonds, so a formally empty shell has one too.", "Energies are from the Fermi level, and states are counted down to −17 eV. A shell may have gaps between its marks, so its centre is a mean and needn't be a level. Weight in a distant band can pull a mark far out, and the centre too.", "Densities of states are of both spins, and are converged to about 5%, except beside narrow peaks and in dips. Those at the Fermi level are averaged over about 0.1 eV, so beside a steep edge they take in its tail.", "The rest of the states lies in shells that aren't named, such as most elements' outer s, or in no orbital, as between the atoms. Most metals' empty p shells aren't projected on, so their neighbours' counts and shares take in part of that weight.", "The d shell of Y is wide enough to take in part of the neighbours' states, so its weight in the filled states and at the Fermi level can be too high."], "caution": "The crystal's structure or ground state is in some doubt; see the notes after the results.", "values": {"filled_shells": {"Y 4d": {"electrons_per_atom": 2.1, "centre_eV": -1.86, "lower_mark_eV": -6.3, "upper_mark_eV": -0.3}, "Al 3p": {"electrons_per_atom": 2.2, "centre_eV": -3.37, "lower_mark_eV": -9.0, "upper_mark_eV": -0.8}, "Ge 4s": {"electrons_per_atom": 1.3, "centre_eV": -8.82, "lower_mark_eV": -9.9, "upper_mark_eV": -5.4}, "Ge 4p": {"electrons_per_atom": 3.2, "centre_eV": -2.6, "lower_mark_eV": -4.8, "upper_mark_eV": -1.2}}, "states_at_the_fermi_level_per_eV_per_atom": 0.45, "mean_states_per_eV_per_atom_in_ranges_from_the_fermi_level": {"−1.5 to 0 eV": 0.51, "−0.3 to 0 eV": 0.49, "0 to 0.3 eV": 0.45, "0 to 1.5 eV": 0.52}, "shares_at_the_fermi_level_percent": {"Y 4d": 78, "Ge 4p": 7, "Al 3p": 6, "Ge 4s": 1, "the rest": 8}, "states_at_the_fermi_level_per_eV_per_atom_of_its_element": {"Y 4d": 0.71, "Al 3p": 0.15, "Ge 4s": 0.007, "Ge 4p": 0.099}}, "structure": {"cell": {"a": 11.591, "b": 4.17, "c": 11.695}, "sites": [["Y", "4c", 0.0583, 0.25, 0.118], ["Y", "4c", 0.1984, 0.25, 0.7997], ["Y", "4c", 0.3768, 0.25, 0.0608], ["Al", "4c", 0.1349, 0.25, 0.3672], ["Ge", "4c", 0.312, 0.25, 0.4947], ["Ge", "4c", 0.4771, 0.25, 0.8146]], "relaxed_in": "r²SCAN", "starting_structure": "a calculated one from the Alexandria database"}, "ground_state": {"method": "r²SCAN", "program": "our DFT code", "energy_above_hull_meV_per_atom": 86, "magnetic_order": "ferromagnetic", "kind_of_order_is_decided_in_this_method": false}, "notes_on_the_results": {"notes": ["Within 1.5 eV of the Fermi level the density of states, per eV and atom and averaged over about 0.1 eV, is highest (0.67) at −1.10 eV. Within 1.5 eV of the Fermi level it is lowest (0.23) at −1.40 eV.", "The remaining notes are on the crystal's structure and ground state.", "The magnetic order is undecided, since a rougher run with opposed spins, which are slight within the atomic spheres, ended near or below parallel spins and wasn't followed up. DFT often gives a metal weak moments that the real one lacks, so this one's may not be real."]}, "run_times": {"this_property": ["Our DFT code, r²SCAN single point with density of states (24 atoms, 81 k-points, 576-point k-mesh for the density of states, spin-polarised): 4.1 min on 16 vCPUs (Intel Xeon)."]}}